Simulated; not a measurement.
{"formula": "OsSb2", "space_group": "Pnnm", "property": "spin–orbit splittings at the band edges", "method": {"name": "r²SCAN with spin–orbit coupling", "program": "dft", "known_error": "In our tests on 11 semiconductors with no atom heavier than tellurium, r²SCAN's split-off energies were typically 5% under the measured ones (in Carrier and Wei, arXiv:cond-mat/0403409), while its gaps are usually too narrow, and its spin splittings have had only one test against measurement (Sakano et al., arXiv:1205.3005)."}, "notes": ["The bands, and so the gap, were made self-consistent with spin–orbit coupling, with no atom moved.", "The crystal has an inversion, which with time reversal keeps every level twofold, so no band's spins are split.", "Coordinates of k are in the reciprocal axes of the conventional cell."], "caution": "The crystal's structure or ground state is in some doubt; see the notes after the results.", "values": {"r²SCAN_gap_without_the_coupling_eV": 0.5, "r²SCAN_gap_with_the_coupling_eV": 0.57, "valence_top_at": "near k = (0, 0.46, 0.17)", "conduction_bottom_at": "near k = (0, 0, 0.25)", "valence_spin_splitting_meV": 0, "valence_spin_splitting_coefficient_α_eV_Å": 0, "conduction_spin_splitting_meV": 0, "conduction_spin_splitting_coefficient_α_eV_Å": 0}, "measured": ["Measured: band gap 0.2 eV.", "Measured: optical gap 0.21 eV (at 298 K, by diffuse reflectance)."], "structure": {"cell": {"a": 5.967, "b": 6.723, "c": 3.243}, "sites": [["Os", "2a", 0, 0, 0], ["Sb", "4g", 0.1819, 0.3589, 0]], "relaxed_in": "r²SCAN", "starting_structure": "a measured one from the Crystallography Open Database"}, "ground_state": {"method": "r²SCAN", "program": "dft", "energy_above_hull_meV_per_atom": 0, "magnetic_order": "none"}, "notes_on_the_results": {"notes": ["Without the coupling, neither edge is a threefold level that lies clear of the other bands, so no split-off energy is given.", "The remaining notes are on the crystal's structure and ground state.", "Without spin–orbit coupling, a narrow gap in r²SCAN of a compound of Sb, Te, Hg or Tl can be too wide as well as too narrow."]}, "run_times": {"this_property": ["r²SCAN+SOC single point with band energies (6 atoms, 108 k-points, with a search for the band edges over many further k-points): 6 s on 16 vCPUs (AMD EPYC)."]}}